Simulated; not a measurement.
{"formula": "CdInSbTe", "space_group": "R3m", "property": "point defect", "of": {"defect": "Sb on Te's site"}, "method": {"name": "HSE06 supercell at one k-point, with the atoms held where r²SCAN+rVV10 left them after a search in PBEsol, and corrected for its size", "program": "VASP 6.6.1, with our DFT code for the band gap and the permittivities, and pydefect 0.10.1 for the correction", "known_error": "This sort of defect wasn't checked systematically, but donors' levels deeper than 0.1 eV were 0.3 eV from measured ones on average, and anion vacancies' 0.5 eV."}, "notes": ["Charges from +1 to −1 were calculated, in a supercell of 48 atoms whose images lie 12.2 Å apart. There, at one mean-value k-point, away from Γ, VASP relaxed ten defect structures with PBEsol, and then, with r²SCAN+rVV10, the best at each charge that the defect held. A relaxation stops, often at its first step in the second functional, once it is predicted to gain under 4 meV more in the first or 8 meV in the second, and that gain is counted. One that runs out of steps may have up to 50 meV left. The size correction (after Kumagai and Oba) uses a static permittivity of 13.3 to 13.8 by axis. Across a direct gap of only 0.54 eV that permittivity may be too large, and so the correction too small.", "Only the nearest neighbours are listed, so longer bonds may be left out.", "A shallow level's depth isn't the hybrid's own, since the model takes its mass and permittivity from the study in r²SCAN.", "The remaining notes are on the crystal's structure and ground state.", "The ground state's two gaps alone don't show whether spin–orbit coupling has inverted the bands.", "Without spin–orbit coupling, a narrow gap in r²SCAN+rVV10 of a compound of Sb, Te, Hg or Tl can be too wide as well as too narrow.", "With spin–orbit coupling a gap in r²SCAN+rVV10 is usually too narrow, unless the bands are inverted, so it needn't be nearer the real one than the gap without."], "caution": "Some of these results are doubtful; see the notes after them.", "structure": {"cell": {"a": 4.605, "c": 22.666}, "sites": [["Cd", "3a", 0, 0, 0], ["In", "3a", 0, 0, 0.4961], ["Sb", "3a", 0, 0, 0.123], ["Te", "3a", 0, 0, 0.6217]], "relaxed_in": "r²SCAN+rVV10", "starting_structure": "a calculated one, made by putting other elements into a structure from the Materials Project or the Crystallography Open Database and relaxing it with the learned potential PET-OMat"}, "values": {"host_band_gap_eV": 0.81, "stable_charges": [0, -1], "transition_levels": [{"charges": "0/-1", "above_valence_band_eV": 0.03, "below_conduction_band_eV": 0.78, "kind": "shallow acceptor"}]}, "ground_state": {"method": "r²SCAN+rVV10", "program": "our DFT code", "energy_above_hull_meV_per_atom": 17, "magnetic_order": "none"}, "notes_on_the_results": {"notes": ["VASP then ran HSE06 on two of the defect's structures and on the perfect cell, with the atoms held. Those are the states that were stable in r²SCAN or might become so, and the hybrid hasn't tested any other charge. The valence-band top is the perfect cell's highest level, moved by r²SCAN's step from its k-point to the true top, and the gap of 0.8 eV is HSE06's by our DFT code. These values leave out spin–orbit coupling, which narrows the ground state's gap by 0.23 eV.", "As the Fermi level rises through the gap, the defect's charge goes from 0 to −1. (0/−1) is shallow: no deeper state of its hole was found, and a hydrogen-like model with a calculated band mass of 0.44 free-electron masses binds it by roughly 0.032 eV. No positive state was found to be stable in the gap.", "Counting from the valence-band top, the study from r²SCAN+rVV10's energies, in the same gap, has (0/−1) shallow, about 0.032 eV from the valence-band top by a hydrogen-like model.", "At a charge of −1, it has 3 Cd at 2.75 Å and 1 In at 2.76 Å, where Te had 3 Cd at 2.85 Å and 1 In at 2.85 Å.", "In HSE06 some of the charge is in a band at a charge of 0, so that state is left out.", "These further numbers aren't settled. A state at a charge of 0 isn't counted, since some of the charge is in a band. If it is counted, then by HSE06's own states, at 0 and −1, (0/−1) lies 0.15 eV above the valence-band top. The energy of so spread a hole depends on the cell. At its one k-point, the perfect crystal's highest filled level lies 0.18 eV below the valence-band top, and the hole gains up to 0.08 eV by exchange with itself."]}, "run_times": {"this_property": ["Our DFT code, r²SCAN single point, 2 runs (4 atoms): 4 s (64 k-points) and 8 s (256 k-points) on 4 vCPUs (Intel Xeon 6975P-C).", "Our DFT code, r²SCAN single point with band energies, 3 runs (4 atoms, 196 k-points): from 5 s (bands at 3 k-points) to 24 s (bands at 98 k-points) on 4 vCPUs, summing to 34 s.", "Our DFT code, HSE06 single point (4 atoms, 108 k-points): 27 s on 16 vCPUs (AMD EPYC).", "Our DFT code, r²SCAN DFPT Γ-point phonons, permittivity and Born charges with their ground state (4 atoms, 256 k-points, further k-points of its own for the field's response): 2.1 min on 4 vCPUs (Intel Xeon 6975P-C).", "pydefect, finite-size charge corrections, 10 runs: 2 to 3 s each on 4 vCPUs (AMD EPYC), summing to 22 s.", "Its runs, timed or not, include those on the perfect crystal, and the semilocal search for the defect's structures."]}}